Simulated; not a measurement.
{"material": "I-4 Zr₃Te(100) on Fm-3m Co(100)", "family": "joints between two conductors", "design": {"substrate": "Co Fm-3m", "film": "Zr3Te", "fit": 1}, "method": "One abrupt interface between two stoichiometric slabs in vacuum, at 0 K, with the film strained to the substrate. Indices are on the axes of each space group's standard setting. Each crystal was relaxed beforehand in r²SCAN+rVV10 in VASP. The learned potential PET-MAD ranked its faces and endings, and with D3 chose the arrangement, and but for magnetic metals and some other magnets set the film's thinning and inner displacements and each slab's far face, which DFT holds as they are. r²SCAN+rVV10 in our DFT code (PAW, 480 eV, dipole correction) relaxed up to 6 Å on each side of the interface, and the same atoms of each slab alone, for up to three pairs of endings. The values are those of the pair with the highest work of separation less the cost of its two cuts, which is the potential's less what the bare slabs gain in DFT.", "check_against_measurements": {"summary": "The works were compared with published values for 30 pairs. The 6 pairs of solid elements, whose values rest on estimated surface energies, were 0.27 J/m² off (root mean square), but the 24 of a metal on a carbide, nitride or boride, mostly measured as liquid drops and then raised by 28% (the median by which the solid metals' calculated surface energies exceed their liquids' measured surface tensions), were 1.3 J/m² too high on average, and their differences hardly beat predicting none (1.15 against 1.26 J/m²). The work functions of 41 faces, nearly all of elements, were 0.31 eV off, and 0.11 eV too low on average. Works between other compounds, and the distance, are unchecked. About a fifth of the library was added after this comparison: most of its magnets, ordered alloys and semimetals, every crystal of over 24 atoms, and those with Pr, Nd or a noble gas.", "properties": {"work of separation": {"bar": "missed, with an error in a change of 1.18 J/m², against a bar of 0.45 and 1.44 for predicting no change", "least_change_taken_as_resolved": "1.45 J/m²"}, "contact potential": {"bar": "missed, with an error in a change of 0.41 eV, against a bar of 0.30 and 0.82 for predicting no change", "least_change_taken_as_resolved": "0.45 eV"}}}, "warnings": ["Nothing tests how far the two crystals would react in time, or whether this interface could be grown. Other faces, endings or oxygen contents can give very different values."], "substrate": {"formula": "Co", "space_group": "Fm-3m", "lattice_lengths_A": [3.502, 3.502, 3.502], "face": "(100)", "cells_in_the_ending": 1, "outer_planes_before_relaxing": "Co, Co at 1.8 Å", "bare_work_function_eV": 4.46}, "film": {"formula": "Zr3Te", "space_group": "I-4", "lattice_lengths_A": [11.365, 11.365, 5.649], "face": "(100)", "cells_in_the_ending": 1, "outer_planes_before_relaxing": "Zr₂, ZrTe at 0.9 Å, ZrTe at 1.5 Å, Zr₂ at 2.2 Å", "on_the_relaxed_bare_face": "each element's outermost atom lies at a depth of 0.0 Å for Zr and 0.1 Å for Te", "note": "The lattice lengths are the unstrained crystal's, and the bare levels the strained film's.", "bare_work_function_eV": 3.26}, "fit": "1 cell of Zr₃Te(100) on 10 of Co(100), with [001] along [01-3], in 61.3 Å² and 118 atoms; the film is strained by −2.0% and −2.5% in the plane and +2.4% along its normal", "values": {"work_of_separation_J_per_m2": 3.05, "shortest_distance_across_A": 2.4, "contact_potential_eV": -1.2}, "standard_errors": {"work_of_separation_J_per_m2": 0.02, "contact_potential_eV": 0.09, "shortest_distance_across_A": 0.06}, "definitions": {"work_of_separation_J_per_m2": "The energy to part the interface into two relaxed slabs, with the film still strained.", "shortest_distance_across_A": "The shortest distance between an atom of the substrate and one of the film.", "contact_potential_eV": "The film's work function less the substrate's, on the bare faces that join.", "standard_errors": "Rough allowances for tied endings, a field in a slab, charge in r²SCAN's bands or a semimetal's gap on the k-mesh. They aren't statistical, and leave out the method's own error."}, "search": ["the learned potential PET-MAD, with D3's dispersion, relaxed 48 placings of 3 pairs of endings, and has a work of separation of 4.10 J/m² for this one", "Zr₃Te ends, before relaxing and in one cell of its face, in Zr₂, ZrTe at 0.9 Å, ZrTe at 1.5 Å, Zr₂ at 2.2 Å", "the potential has no spin, and was given Ni in place of Co", "in the search, ferromagnetic Co kept its bulk's structure throughout"], "other_endings": ["in the same DFT with Zr₃Te ending in Zr, ZrTe at 0.7 Å, Zr at 0.9 Å, ZrTe at 1.6 Å, which ranks 0.04 J/m² behind: contact potential −1.38 eV and work of separation 3.01 J/m², with a bare work function of 3.08 eV for Zr₃Te and Zr–Co nearest across (its joined cell's furthest atom, of Zr, moved 0.91 Å)", "in the same DFT with Zr₃Te ending in ZrTe, Zr at 0.8 Å, Zr₂ at 1.4 Å, ZrTe at 2.1 Å, which ranks 0.29 J/m² behind: contact potential −0.79 eV and work of separation 2.74 J/m², with a bare work function of 3.67 eV for Zr₃Te and Te–Co nearest across (its joined cell's furthest atom, of Zr, moved 1.05 Å; less sure, for an unsettled relaxation)", "another pair of endings ties with the first, in this ranking or in the potential's alone, so its values could have come first"], "bonding": "shortest distance across 2.40 Å (Zr–Co, the film's atom first); contacts within 1.17 times their covalent radii and 0.7 Å of both atoms' shortest: Zr–Co 26.1 per nm² at 2.40–3.10 Å, Te–Co 4.9 per nm² at 2.61–3.05 Å", "structure": {"cell_A": [[2.476, 4.953, 0.0], [-9.906, 4.953, 0.0], [0.0, 0.0, 43.2]], "symbols": "Co Co Co Co Co Co Co Co Co Co Co Co Co Co Co Co Co Co Co Co Co Co Co Co Co Co Co Co Co Co Co Co Co Co Co Co Co Co Co Co Co Co Co Co Co Co Co Co Co Co Co Co Co Co Co Co Co Co Co Co Co Co Co Co Co Co Co Co Co Co Zr Zr Te Zr Zr Te Zr Zr Zr Zr Te Zr Zr Te Zr Zr Zr Zr Te Zr Zr Te Zr Zr Zr Zr Te Zr Zr Te Zr Zr Zr Zr Te Zr Zr Te Zr Zr Zr Zr Te Zr Zr Te Zr Zr", "substrate_atoms": 70, "positions_from_the_learned_potential_A": [[-7.43, 4.95, 7.37], [-6.19, 6.19, 9.12], [-7.43, 4.95, 10.87], [-6.19, 6.19, 12.62], [-7.43, 4.95, 14.37], [-6.19, 6.19, 16.12], [-7.43, 4.95, 17.88], [-7.43, 7.43, 7.37], [-6.19, 8.67, 9.12], [-7.43, 7.43, 10.87], [-6.19, 8.67, 12.62], [-7.43, 7.43, 14.37], [-6.19, 8.67, 16.12], [-7.43, 7.43, 17.88], [-4.95, 2.48, 7.37], [-3.71, 3.71, 9.12], [-4.95, 2.48, 10.87], [-3.71, 3.71, 12.62], [-4.95, 2.48, 14.37], [-3.71, 3.71, 16.12], [-4.95, 2.48, 17.88], [-4.95, 4.95, 7.37], [-3.71, 6.19, 9.12], [-4.95, 4.95, 10.87], [-3.71, 6.19, 12.62], [-4.95, 4.95, 14.37], [-3.71, 6.19, 16.12], [-4.95, 4.95, 17.88], [-4.95, 7.43, 7.37], [-6.19, 3.71, 9.12], [-4.95, 7.43, 10.87], [-6.19, 3.71, 12.62], [-4.95, 7.43, 14.37], [-6.19, 3.71, 16.12], [-4.95, 7.43, 17.88], [-2.48, 2.48, 7.37], [-1.24, 3.71, 9.12], [-2.48, 2.48, 10.87], [-1.24, 3.71, 12.62], [-2.48, 2.48, 14.37], [-1.24, 3.71, 16.12], [-2.48, 2.48, 17.88], [-2.48, 4.95, 7.37], [-1.24, 6.19, 9.12], [-2.48, 4.95, 10.87], [-1.24, 6.19, 12.62], [-2.48, 4.95, 14.37], [-1.24, 6.19, 16.12], [-2.48, 4.95, 17.88], [0.0, 0.0, 7.37], [-8.67, 6.19, 9.12], [0.0, 0.0, 10.87], [-8.67, 6.19, 12.62], [0.0, 0.0, 14.37], [-8.67, 6.19, 16.12], [0.0, 0.0, 17.88], [0.0, 2.48, 7.37], [1.24, 3.71, 9.12], [0.0, 2.48, 10.87], [1.24, 3.71, 12.62], [0.0, 2.48, 14.37], [1.24, 3.71, 16.12], [0.0, 2.48, 17.88], [0.0, 4.95, 7.37], [-1.24, 1.24, 9.12], [0.0, 4.95, 10.87], [-1.24, 1.24, 12.62], [0.0, 4.95, 14.37], [-1.24, 1.24, 16.12], [0.0, 4.95, 17.88], [-7.67, 5.12, 35.83], [0.61, 2.47, 35.46], [-6.26, 7.5, 35.56], [-2.75, 7.25, 35.07], [-5.0, 5.11, 34.4], [-2.24, 2.04, 34.72], [2.25, 4.77, 34.09], [-1.09, 4.6, 33.62], [-4.69, 8.43, 33.08], [-7.8, 6.61, 32.99], [-3.25, 6.07, 32.39], [-3.74, 3.19, 32.3], [-1.02, 1.88, 31.88], [0.93, 4.01, 31.57], [-5.81, 5.5, 31.01], [-6.24, 9.29, 30.78], [-1.52, 4.93, 30.38], [-3.33, 7.64, 29.91], [-2.82, 2.49, 29.56], [-8.64, 7.04, 29.48], [1.24, 5.17, 28.74], [-5.86, 7.18, 28.67], [-3.97, 4.83, 28.33], [-7.18, 4.74, 27.85], [-0.94, 3.5, 27.4], [-1.7, 6.54, 27.16], [0.47, 1.15, 26.63], [-7.45, 8.2, 26.41], [-4.73, 6.84, 26.0], [-5.23, 4.02, 25.77], [0.38, 5.53, 25.24], [-2.49, 4.3, 25.02], [-7.7, 4.92, 24.63], [0.3, 2.66, 24.12], [-6.54, 7.43, 23.8], [-2.45, 7.01, 23.7], [-4.85, 5.17, 22.91], [-2.24, 2.21, 22.7], [2.14, 4.78, 22.55], [-1.0, 4.66, 21.98], [-4.57, 8.38, 21.84], [-8.05, 6.5, 21.58], [-3.08, 6.13, 20.68], [-3.81, 3.38, 19.95], [-1.21, 1.56, 19.91], [0.74, 3.69, 19.93], [-5.91, 5.83, 19.78], [-6.29, 9.0, 19.72]], "relaxed_positions_A": [[-7.43, 4.95, 7.37], [-6.19, 6.19, 9.12], [-7.43, 4.95, 10.87], [-6.19, 6.19, 12.62], [-7.43, 4.95, 14.38], [-6.18, 6.21, 16.12], [-7.4, 4.95, 17.76], [-7.43, 7.43, 7.37], [-6.19, 8.67, 9.12], [-7.43, 7.43, 10.87], [-6.19, 8.67, 12.62], [-7.43, 7.43, 14.36], [-6.2, 8.65, 16.13], [-7.46, 7.37, 17.86], [-4.95, 2.48, 7.37], [-3.71, 3.71, 9.12], [-4.95, 2.48, 10.87], [-3.71, 3.71, 12.62], [-4.95, 2.46, 14.36], [-3.69, 3.68, 16.09], [-4.98, 2.46, 17.86], [-4.95, 4.95, 7.37], [-3.71, 6.19, 9.12], [-4.95, 4.95, 10.87], [-3.71, 6.19, 12.62], [-4.95, 4.95, 14.37], [-3.71, 6.17, 16.1], [-4.9, 4.87, 17.76], [-4.95, 7.43, 7.37], [-6.19, 3.71, 9.12], [-4.95, 7.43, 10.87], [-6.19, 3.71, 12.62], [-4.96, 7.42, 14.37], [-6.18, 3.69, 16.09], [-4.92, 7.44, 17.84], [-2.48, 2.48, 7.37], [-1.24, 3.71, 9.12], [-2.48, 2.48, 10.87], [-1.24, 3.71, 12.62], [-2.48, 2.48, 14.37], [-1.25, 3.74, 16.14], [-2.51, 2.49, 17.89], [-2.48, 4.95, 7.37], [-1.24, 6.19, 9.12], [-2.48, 4.95, 10.87], [-1.24, 6.19, 12.62], [-2.47, 4.95, 14.36], [-1.26, 6.19, 16.15], [-2.5, 4.95, 17.91], [0.0, 0.0, 7.37], [-8.67, 6.19, 9.12], [0.0, 0.0, 10.87], [-8.67, 6.19, 12.62], [-0.0, 0.01, 14.37], [-8.68, 6.2, 16.09], [-0.03, 0.06, 17.74], [0.0, 2.48, 7.37], [1.24, 3.71, 9.12], [0.0, 2.48, 10.87], [1.24, 3.71, 12.62], [-0.01, 2.49, 14.37], [1.24, 3.72, 16.09], [-0.01, 2.49, 17.78], [0.0, 4.95, 7.37], [-1.24, 1.24, 9.12], [0.0, 4.95, 10.87], [-1.24, 1.24, 12.62], [-0.01, 4.96, 14.37], [-1.28, 1.28, 16.1], [0.01, 5.0, 17.83], [-7.67, 5.1, 35.89], [0.6, 2.45, 35.52], [-6.26, 7.49, 35.62], [-2.76, 7.23, 35.13], [-5.0, 5.1, 34.46], [-2.24, 2.02, 34.78], [2.24, 4.75, 34.15], [-1.1, 4.58, 33.68], [-4.7, 8.41, 33.14], [-7.8, 6.59, 33.05], [-3.26, 6.05, 32.45], [-3.75, 3.17, 32.36], [-1.02, 1.86, 31.94], [0.93, 4.0, 31.63], [-5.81, 5.49, 31.07], [-6.24, 9.28, 30.84], [-1.53, 4.92, 30.44], [-3.34, 7.63, 29.97], [-2.83, 2.48, 29.62], [-8.65, 7.03, 29.54], [1.24, 5.16, 28.8], [-5.87, 7.16, 28.73], [-3.97, 4.82, 28.39], [-7.18, 4.73, 27.91], [-0.94, 3.49, 27.46], [-1.71, 6.53, 27.22], [0.47, 1.14, 26.69], [-7.46, 8.19, 26.47], [-4.73, 6.82, 26.06], [-5.24, 4.0, 25.83], [0.37, 5.51, 25.3], [-2.5, 4.29, 25.08], [-7.68, 4.91, 24.66], [0.31, 2.66, 24.17], [-6.53, 7.42, 23.84], [-2.48, 6.99, 23.74], [-4.87, 5.14, 22.95], [-2.25, 2.23, 22.78], [2.18, 4.82, 22.64], [-1.01, 4.7, 22.05], [-4.61, 8.38, 21.82], [-7.95, 6.54, 21.54], [-3.08, 6.11, 20.76], [-3.75, 3.31, 20.17], [-1.22, 1.63, 20.02], [0.73, 3.75, 20.01], [-5.84, 5.73, 19.79], [-6.32, 9.05, 19.75]], "largest_force_eV_per_A": 0.065}, "run_times": ["structure search with the learned potential PET-MAD and D3 (118 atoms): 191 s on 16 vCPUs (Intel Xeon).", "r²SCAN+rVV10 relaxation of a slab in our DFT code, 8 runs (48 to 118 atoms): 97 to 7,781 s each on 16 vCPUs (AMD EPYC, Intel Xeon).", "r²SCAN+rVV10 single point of a slab in our DFT code, 3 runs (118 atoms): 1,195 to 2,606 s each on 60 vCPUs (Intel Xeon).", "r²SCAN+rVV10 single point of a slab in our DFT code, 4 runs (48 to 70 atoms): 76 to 301 s each on 16 vCPUs (AMD EPYC, Intel Xeon).", "r²SCAN+rVV10 relaxation of a slab in our DFT code (118 atoms): 6,053 s on 16 vCPUs (Intel Xeon)."]}